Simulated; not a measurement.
{"property": "core-level binding energies and their shifts (XPS)", "surface": "amorphous HfO₂ with 6.7 OH per nm²", "species": "H2O2 (hydrogen peroxide), adsorbed whole. 1 of its O is bonded to 1 Hf of the surface. It donates 2 hydrogen bonds and accepts 1 hydrogen bond.", "structure_from": "r²SCAN+rVV10 in our DFT code relaxed it, after a search with a learned potential. It's the lowest structure found in which the adsorbate stays whole, and its reactions, which may lead lower, weren't searched for. In that functional it lies at -1.34 eV from the clean slab and the free adsorbate.", "series": ["Core levels after adsorption of oxidants on amorphous HfO₂ with 6.7 OH per nm², changing the oxidant", "Core levels after adsorption of H2O2 on hydroxylated amorphous oxides, changing the oxide", "Core levels after adsorption of H2O2 on hydroxylated HfO₂, changing its form and face"], "slab": "The slab was cut from a glass that the learned potential PET-MAD-S 1.6 quenched from the melt, and that r²SCAN+rVV10 relaxed to zero stress. Its lower part is held, and carries three split water molecules. That potential placed the water, and annealed the slab, and r²SCAN+rVV10 then chose among several forms. Here its cell has 65 O, 28 Hf and 16 H in all, on 1.19 nm², which makes 0.84 of the added species per nm². This is one patch of 1.2 nm² of one glass, whose sites differ from each other and from other patches'.", "definition": "A binding energy is the energy that takes one electron out of that atom's core shell, with the other electrons relaxed and the nuclei held, as in the main line of an X-ray photoelectron spectrum (XPS). It counts from the clean face's vacuum level, with the substrate's own lines held where they are on the clean face, as spectra are aligned in practice. A measured spectrum counts from the sample's Fermi level, and so lies several eV lower, so it's the distances between the lines here, the substrate's included, that compare with one. A shift is this line less the other, so that a positive one is a higher binding energy. Its initial-state part is the change in the depth of the shell's Kohn–Sham level without a hole, and its final-state part is the rest, which is negative where the hole is better screened. Satellites, multiplets and vibrations are left out.", "method": "Plane-wave PAW DFT in VASP 6.6.1, in r²SCAN, HSE06 and PBEsol, all on that one structure, with a cutoff of 450 eV, real-space projectors, Gaussian smearing of 0.05 eV, the Γ point, and the Coulomb kernel cut off across the vacuum. The PAW files are O, Hf_sv_GW and H. Each energy is the difference of two self-consistent total energies, with and without the hole (ΔSCF). The hole is spherical and has no spin, and the rest of the core is frozen. The runs have no spin. The electron leaves the slab. Our own classical correction turns the thin slab, with a hole in every cell, into a thick solid with one hole. It treats the hole as a charge in a layered dielectric (after Komsa and Pasquarello, Phys. Rev. Lett. 110, 095505, 2013), whose permittivity is the slab's own answer to a field in r²SCAN. With a hole the bands' fillings are held, with few or no empty bands, so VASP's warnings of too few bands and of their order are expected. The energy is minimised until a step gains under 3 meV, or for at most 16 steps (twice, if those still gain over 30), in PBEsol from the ground state's orbitals, and then in each other functional from the last one's. That aims at the state which grows out of the ground state, though where the hole pulls an empty level down, electrons can drift into it. Charges are Bader's, from critic2, and count the hole's own. They're only a rough guide to a shift, since a hole makes its atom's basin swell, and the border between two atoms of one element moves easily. So a species' gain of Bader electrons overstates what the hole draws from the slab, most of all where its atom is bonded to the surface. A bond here is a distance within about 0.4 Å of the sum of two covalent radii.", "scale": "The calculation gives only differences, so each functional is made to match one measured line of each element, which no shift depends on: O 1s at 539.9 eV in H2O gas (as given by Ozaki et al., 2016); Hf 4f7/2 at 14.2 eV from the Fermi level in hafnium (as given by the X-Ray Data Booklet), with HSE06 made to match r²SCAN on HfCl4 gas instead. ", "known_errors": "Our lab check was on OH, water and small molecules on oxides, half of them on TiO₂. r²SCAN missed 14 measured shifts between two lines of one element in one sample by 0.30 eV on average, or 11% of their mean size (HSE06 by 0.31 eV and PBEsol by 0.29 eV), and by 1.1 at most, and had the right sign in 14 of the 14 of 0.2 eV or more. It missed 4 distances between lines of unlike elements by 0.34 eV on average, or 0.16% (HSE06 by 0.26 eV and PBEsol by 0.53 eV), and by 0.5 at most. That met our own marks. It had no case like this one, with such a species on this sort of substrate, so these values' errors may be larger. A transition metal's own line in a compound is less sure: r²SCAN missed 6 measured shifts of Ti, Cr, Fe and Co between gases by 0.45 eV on average, or 18% (HSE06 by 0.30 eV). The scale of Hf is set in a metallic crystal, and carries over to other materials less well. On such scales r²SCAN's binding energies of gases were off from measurements by -0.1 to +0.1 eV for Sn, -1.2 to -0.3 eV for Ti, -1.1 to -0.3 eV for Cr, +0.3 to +0.4 eV for Fe and +0.2 to +0.9 eV for Co (at most 0.3%), and no other element was tested. A distance between such a line and another element's has that error too, and shifts between like compounds should be surer. On the molecules by which we chose the PAW files, r²SCAN's shifts differed on average from those of all-electron PySCF, whose whole core relaxes, by 0.03 eV for O (2%; 8 molecules; 0.05 eV in the final-state part alone) and 0.04 eV for Hf (2%; 3 molecules; 0.25 eV in the final-state part alone). In tests on a few insulators and semiconductors, a line moved by 0.03 eV on average and 0.16 at most with the holes twice as far apart, at the same coverage (21 holes, in PBEsol); by 0.03 eV on average and 0.10 at most with a thicker slab (9 holes, in PBEsol); by 0.01 eV on average and 0.08 at most with a finer k-mesh (15 holes, in PBEsol); by 0.03 eV on average and 0.13 at most with a cutoff of 600 eV and exact projectors (9 holes, in r²SCAN). Between our thin slabs of one compound, the distance of the substrate's own lines from each other varies by up to about 0.4 eV (0.7 in SrTiO₃). No shift of a surface species from a free molecule was checked against measurements, and such a one also has the error of the face's vacuum level. The lines are for this coverage, and include the field of the species in the other cells. In three PBEsol tests outside metals, a quarter of the coverage moved a line by 0.14 to 0.37 eV, or 14 to 27% of the species' change to the vacuum level. A line also depends on its structure: bonds 0.02 Å shorter moved one molecule's Hf 4f by 0.22 eV.", "substrate": {"about": "Its own lines are of a hole on one atom near the clean slab's middle, which is only 6 Å under its outermost atoms, moved by their initial-state shifts to the mean of that element's atoms there.", "binding_energy_eV": {"Hf 4f7/2": {"r²SCAN": 20.53, "HSE06": 20.5, "PBEsol": 20.19}, "O 1s": {"r²SCAN": 534.35, "HSE06": 534.35, "PBEsol": 534.51}}, "standard_deviation_of_those_atoms'_levels_in_r²SCAN_eV": {"Hf": 0.2, "O": 0.3}, "electronic_permittivity_in_the_slab's_middle_in_r²SCAN": 4.4, "change_of_the_vacuum_level_from_the_clean_face's_in_r²SCAN_eV": 0.09}, "lines": [{"line": "O 1s", "atom": "O1", "which_is": "O in H2O2, bonded to H and O, and to Hf of the surface", "atoms_like_it_with_itself": 1, "bond_lengths_ang": {"H": [1.02], "O": [1.46], "surface Hf": [2.38]}, "hydrogen_bonds": ["donated to O, 1.58 Å from the H"], "height_over_the_clean_face's_outermost_heavy_atom_ang": -0.9, "doubt": "Its energy was slow to settle, probably as electrons drifted into a level that the hole pulls down. So every functional's value may include some or all of that transfer, and a measured line may be split, or lie higher. ", "binding_energy_eV": {"r²SCAN": 538.24, "HSE06": 538.33, "PBEsol": 538.23}, "shifts": [{"from": "the substrate's own line", "eV": {"r²SCAN": 3.89, "HSE06": 3.98, "PBEsol": 3.72}, "initial-state_part_in_r²SCAN_eV": 2.65, "final-state_part_in_r²SCAN_eV": 1.24}, {"from": "free H2O2's O bonded to H and O", "eV": {"r²SCAN": -2.64, "HSE06": -2.56, "PBEsol": -2.74}, "initial-state_part_in_r²SCAN_eV": -0.23, "final-state_part_in_r²SCAN_eV": -2.41}], "in_r²SCAN": {"bader_charge_without_and_with_the_hole_e": [-0.72, -0.43], "species'_gain_of_bader_electrons_with_the_hole": 0.3, "correction_for_the_hole's_images_already_included_eV": 2.64}}, {"line": "O 1s", "atom": "O2", "which_is": "O in H2O2, bonded to H and O", "atoms_like_it_with_itself": 1, "bond_lengths_ang": {"H": [0.99], "O": [1.46]}, "hydrogen_bonds": ["accepted from O, 2.15 Å from the H", "donated to O, 1.71 Å from the H"], "height_over_the_clean_face's_outermost_heavy_atom_ang": -1.0, "doubt": "Its energy was slow to settle, probably as electrons drifted into a level that the hole pulls down. So every functional's value may include some or all of that transfer, and a measured line may be split, or lie higher. ", "binding_energy_eV": {"r²SCAN": 537.92, "HSE06": 538.07, "PBEsol": 537.86}, "shifts": [{"from": "the substrate's own line", "eV": {"r²SCAN": 3.57, "HSE06": 3.72, "PBEsol": 3.35}, "initial-state_part_in_r²SCAN_eV": 2.38, "final-state_part_in_r²SCAN_eV": 1.19}, {"from": "free H2O2's O bonded to H and O", "eV": {"r²SCAN": -2.96, "HSE06": -2.82, "PBEsol": -3.11}, "initial-state_part_in_r²SCAN_eV": -0.5, "final-state_part_in_r²SCAN_eV": -2.46}], "in_r²SCAN": {"bader_charge_without_and_with_the_hole_e": [-0.69, -0.43], "species'_gain_of_bader_electrons_with_the_hole": 0.33, "correction_for_the_hole's_images_already_included_eV": 2.6}}, {"line": "Hf 4f7/2", "atom": "Hf3", "which_is": "surface Hf bonded to 6 O, and to O of the species", "atoms_like_it_with_itself": 1, "bond_lengths_ang": {"O": [2.03, 2.07, 2.08, 2.11, 2.19, 2.38], "species O": [2.38]}, "height_over_the_clean_face's_outermost_heavy_atom_ang": -3.0, "binding_energy_eV": {"r²SCAN": 20.89, "HSE06": 20.9, "PBEsol": 20.52}, "shifts": [{"from": "the substrate's own line", "eV": {"r²SCAN": 0.36, "HSE06": 0.4, "PBEsol": 0.33}, "initial-state_part_in_r²SCAN_eV": 0.2, "final-state_part_in_r²SCAN_eV": 0.16}], "in_r²SCAN": {"bader_charge_without_and_with_the_hole_e": [2.65, 2.8], "correction_for_the_hole's_images_already_included_eV": 2.39}}], "agreement_of_the_functionals": {"shifts_whose_sign_they_agree_on": 5, "shifts_whose_sign_they_disagree_on": 0, "their_mean_span": "0.23 eV, or 9% of the shifts' mean size"}, "clean_face's_top_atoms'_binding_energies_in_r²SCAN_eV": ["O bonded to H and 2 Hf, 2.6 Å deep: 535.39", "O bonded to H and 2 Hf, 1.3 Å deep: 536.52", "Hf bonded to 6 O, 3.3 Å deep: 20.79", "O bonded to H and Hf, 1.5 Å deep: 535.20", "Hf bonded to 7 O, 3.3 Å deep: 20.74", "O bonded to 3 Hf, 3.4 Å deep: 534.43", "O bonded to 4 Hf, 3.5 Å deep: 533.94", "O bonded to 4 Hf, 3.2 Å deep: 534.44"], "structure": {"about": "In Å, with z along the outward normal. The atoms with lines are numbered, and the rest of the species and the slab's nearest atoms follow.", "cell_ang": [[11.045, 0.0, 0.0], [-0.301, 10.819, 0.0], [0.0, 0.0, 24.0]], "atoms": ["O1 0.00 0.00 0.00", "O2 0.21 -1.44 -0.09", "Hf3 -0.29 1.12 -2.08", "H -0.95 0.00 0.38", "H 0.31 -1.52 -1.08", "O -2.47 -0.08 0.77", "O 0.59 -1.01 -2.68", "O -1.28 2.28 -0.75", "O 1.77 1.21 -1.97", "H -2.51 -0.44 1.66", "O -0.90 1.22 -4.07", "O -1.91 -0.21 -1.85", "H -1.86 1.83 -0.12", "H -1.62 -2.50 0.28", "O 0.27 3.14 -2.71", "H -1.97 -0.64 -2.78", "Hf -3.50 -0.97 -0.84", "O -1.12 -3.75 -2.46", "O -2.51 -2.75 -0.02", "Hf 2.52 -0.49 -2.96", "Hf -0.21 -2.52 -3.96", "Hf -0.31 3.03 -4.80", "O 1.17 -3.92 -3.32", "Hf 2.47 2.96 -2.81", "O -1.92 -1.39 -3.98", "H -1.55 4.11 -0.66"]}, "run_times": ["the ground state of a slab in VASP, in PBEsol and then r²SCAN and then HSE06, with its answer to a field (109 atoms): 2,061 s on 16 vCPUs (AMD EPYC).", "a core hole of a slab in VASP, in PBEsol and then r²SCAN and then HSE06, 3 runs (109 atoms): 1,130 to 1,789 s each on 16 vCPUs (AMD EPYC, Intel Xeon)."]}